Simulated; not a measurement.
{"formula": "BaBiO2(NO3)", "space_group": "Cm", "property": "piezoelectric response", "method": {"name": "r²SCAN, from the Berry phases and stresses of strained cells, the Born charges and the vibrations at Γ, at 0 K", "program": "dft", "known_error": "In our tests of r²SCAN on three crystals like wurtzite, d₃₃ was 2 to 20% from the measured one, and a soft crystal's coefficients, or those whose electrons' and atoms' parts largely cancel, can be much further off."}, "notes": ["The coefficients are the independent ones of one domain, in Voigt's notation, with x along a and y in the plane of a and b. e is for a held strain, and d for a free crystal. Both change sign in the inverted crystal.", "The values leave out spin–orbit coupling."], "caution": "Some of these results are doubtful; see the notes after them.", "values": {"largest_longitudinal_e_C_per_m2": null, "largest_longitudinal_d_pC_per_N": null, "largest_shear_d_pC_per_N": null, "size_of_hydrostatic_d_pC_per_N": null, "largest_longitudinal_g_mV_m_per_N": null, "largest_thickness_coupling_k2_percent": null, "largest_shear_thickness_coupling_k2_percent": null, "largest_clamped_film_e31f_C_per_m2": null, "largest_harvesting_figure_GPa": null, "e_C_per_m2": null, "d_pC_per_N": null}, "structure": {"cell": {"a": 5.741, "b": 15.435, "c": 6.007, "beta": 89.42}, "sites": [["Ba", "4b", 0, 0.1521, 0], ["Bi", "4b", 0.0066, 0.3138, 0.4985], ["N", "2a", 0.0237, 0, 0.5332], ["N", "2a", 0.5406, 0, 0.0296], ["O", "2a", -0.0719, 0, 0.7236], ["O", "2a", 0.7212, 0, 0.1454], ["O", "4b", 0.071, 0.0705, 0.4418], ["O", "4b", 0.2577, 0.2503, 0.7216], ["O", "4b", 0.2558, 0.2486, 0.2758], ["O", "4b", 0.4527, 0.0707, -0.0281]], "relaxed_in": "r²SCAN", "starting_structure": "a calculated one from the Materials Project"}, "ground_state": {"method": "r²SCAN", "program": "dft", "energy_above_hull_meV_per_atom": 0, "magnetic_order": "none"}, "notes_on_the_results": {"notes": ["No reliable coefficients were found. With the atoms free, the lowest eigenvalue of the elastic constants, which counts a shear's constant twice, is −0.4 GPa. That rests on the vibration at 15 cm⁻¹, a small error in which would change it greatly, so the calculation can't tell whether the crystal is mechanically stable. The lowest eigenvalue belongs to the strain ε₄, with x along a and y in the plane of a and b. What the strained cells gave in r²SCAN follows. Those numbers are for a cell that is held in this shape, and don't count as results. Elastic constants, with the atoms free and no field: C₁₁ = 99.0, C₁₂ = 22.1, C₁₃ = 18.4, C₂₂ = 49.5, C₂₃ = 26.0, C₃₃ = 75.3, C₄₄ = −0.2, C₅₅ = 12.3, C₆₆ = 16.8, C₁₅ = 2.1, C₂₅ = −0.7, C₃₅ = −1.6 and C₄₆ = −0.1 GPa. Piezoelectric stress coefficients, with x along a and y in the plane of a and b: e₁₁ = 0.09, e₁₂ = −0.13, e₁₃ = −0.05, e₁₅ = 0.02, e₂₄ = −0.40, e₂₆ = 0.20, e₃₁ = −0.02, e₃₂ = 0.08, e₃₃ = 0.19 and e₃₅ = −0.04 C/m².", "The lowest vibration at Γ, at 15 cm⁻¹, is too near zero to tell whether the crystal would distort.", "The remaining notes are on the crystal's structure and ground state.", "The crystal's relaxation moved far from the starting structure.", "Without spin–orbit coupling, a wide gap in r²SCAN of an oxide of Bi is typically within about 10% of the measured edge of absorption."]}, "run_times": {"this_property": ["r²SCAN DFPT Γ-point phonons, permittivity and Born charges with their ground state (16 atoms, 60 k-points, further k-points of its own for the field's response): 72 s on 16 vCPUs (Intel Xeon).", "r²SCAN single point with Berry-phase polarisation, 5 runs (16 atoms, 100 k-points): 40 to 46 s each on 4 vCPUs (Intel Xeon), summing to 3.7 min.", "r²SCAN single point with Berry-phase polarisation, 4 runs (16 atoms, 100 k-points): 9 to 28 s each on 16 vCPUs, summing to 74 s.", "Together these used 54 vCPU-minutes."]}}